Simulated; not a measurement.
{"formula": "BiIrSe", "space_group": "P2_13", "property": "point defect", "of": {"defect": "Br on Se's site"}, "method": {"name": "r²SCAN supercell at one k-point, searched from several starting structures in PBEsol, corrected for its size, and set against HSE06's band edges", "program": "VASP 6.6.1, with our DFT code for the band edges and the permittivity, and pydefect 0.10.1 for the correction", "known_error": "Twenty donors' levels were 0.15 eV from measured ones on average, but the seven deeper than 0.1 eV were 0.4 off and the worst 1.4; formation energies were 0.5 eV off for Schottky and Frenkel pairs, nearly all in halides, and a like calculation of neutral oxygen vacancies was 0.8 eV off."}, "notes": ["Charges from +1 to −1 were calculated, in a supercell of 48 atoms whose images lie 11.0 Å apart. There, at one mean-value k-point, away from Γ, VASP relaxed eight defect structures with PBEsol, and then, with r²SCAN, the best at each charge that the defect held. A relaxation stops, often at its first step in the second functional, once it is predicted to gain under 4 meV more in the first or 8 meV in the second, and that gain is counted. One that runs out of steps may have up to 50 meV left. The size correction (after Kumagai and Oba) uses a static permittivity of 27.", "Br₂ is taken as no richer than at 1000 K and 1 bar, and all else is at 0 K.", "Only the nearest neighbours are listed, so longer bonds may be left out.", "The remaining notes are on the crystal's structure and ground state.", "Without spin–orbit coupling, the gap in r²SCAN of a compound of Pb, Bi or Po can be far wider than the real one, as it is in PbTe and Bi₂Te₃.", "With spin–orbit coupling a gap in r²SCAN is usually too narrow, so it needn't be nearer the real one than the gap without."], "caution": "Some of these results are doubtful; see the notes after them.", "structure": {"cell": {"a": 6.345}, "sites": [["Bi", "4a", 0.3703, 0.3703, 0.3703], ["Ir", "4a", 0.0132, 0.0132, 0.0132], ["Se", "4a", 0.6208, 0.6208, 0.6208]], "relaxed_in": "r²SCAN", "starting_structure": "a calculated one from the Materials Project"}, "values": {"host_band_gap_eV": 1.18, "stable_charges": [1, 0], "further_charges_may_be_stable": true, "transition_levels": [{"charges": "+1/0", "above_valence_band_eV": 1.17, "below_conduction_band_eV": 0.01, "kind": "shallow donor"}], "formation_energy_with_fermi_level_at_valence_band_top_eV": {"+1": 0.61, "0": 1.78}, "formation_energy_with_fermi_level_in_mid_gap_eV": 1.2, "growth_for_these_energies": {"favours_the_defect": "most", "chemical_potentials_from_elements_at_0_K_eV": {"Br": -1.09, "Se": -0.88}, "in_equilibrium_with": ["elemental Ir", "solid BiBr₃ from the Materials Project", "solid Ir₃Bi₁₂Br₂ (structure by analogy)"]}}, "ground_state": {"method": "r²SCAN", "program": "our DFT code", "energy_above_hull_meV_per_atom": 0, "magnetic_order": "none"}, "notes_on_the_results": {"notes": ["Aligned by the mean electrostatic potential, HSE06's valence-band top lies 0.25 eV below r²SCAN's, and its conduction-band bottom 0.14 eV above r²SCAN's, whose gap is 0.78 eV with the supercell's settings. These values leave out spin–orbit coupling, which narrows the ground state's gap by 0.16 eV. Unless it is said below, a deep level stays put while those edges move, so its depth changes by that edge's shift.", "The level (+1/0) is shallow: no deeper state of its electron was found by a search that began in PBEsol, and a hydrogen-like model with a calculated band mass of 0.5 free-electron masses binds it by under 0.01 eV.", "At a charge of +1, it has 3 Ir at 2.61 to 2.65 Å and 1 Bi at 2.89 Å, where Se had 3 Ir at 2.57 Å and 1 Bi at 2.75 Å.", "This method can miss carriers that trap themselves on low-spin Co in its oxides, so it may miss one on Ir here, and a shallow level may in truth be deep. At a charge of −1 the extra electrons spread widely from each of the search's usual starting structures that settled in PBEsol, whose conduction band lies too low. A DX centre isn't ruled out."]}, "run_times": {"this_property": ["Our DFT code, HSE06 single point with band energies (12 atoms, 54 k-points, bands at 4 k-points): 85 s on 16 vCPUs (AMD EPYC).", "Our DFT code, HSE06 single point (12 atoms, 54 k-points): 32 s on 16 vCPUs (AMD EPYC).", "Our DFT code, r²SCAN single point with band energies (12 atoms, 5×5×5 k-mesh, bands at 4 k-points): 17 s on 4 vCPUs (AMD EPYC).", "Our DFT code, r²SCAN DFPT Γ-point phonons, permittivity and Born charges with their ground state (12 atoms, 5×5×5 k-mesh, further k-points of its own for the field's response): 78 s on 16 vCPUs (AMD EPYC).", "pydefect, finite-size charge corrections, 7 runs: 2 to 4 s each on 4 vCPUs (Intel Xeon), summing to 21 s.", "Its runs, timed or not, include those on the perfect crystal, and any on an element, but not those behind its hull of competing phases."]}}